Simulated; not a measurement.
{"what": "the Si 2p and O 1s XPS lines at a defect", "defect": "a vacancy of N", "place": "1.0 Å into the amorphous Si₄O₅N₂ from interface 2, Si(001) under Si₄O₅N₂", "stack": "Si₄O₅N₂ on Si(001)", "series": ["XPS lines: the N vacancy in a stack of Si₄O₅N₂ on Si(001), by its depth at interface 2, Si(001) under Si₄O₅N₂"], "model": "The clean cell has 236 atoms and is 11.5 × 11.5 Å in the plane. It repeats 18 Å of Si and 11 Å of amorphous Si₄O₅N₂, with no vacuum. In the plane the Si has r²SCAN's lattice constant (a = 5.444 Å). The film is one small, fully bonded network of about 2.4 g/cm³, which stands in for the glass. The channel's atoms with one, two and three bonds to O or N number 4, 4 and 1 at interface 1, and 4, 5 and 3 at interface 2. The cell is one of 48 networks that were annealed by switching bonds under a model of springs, with six H atoms on chosen sorts of site. The learned potential PET-MAD relaxed the lowest, and r²SCAN chose among eight for a low energy, a clean gap, a small field in the channel and a usual density. The cell was aged until 47 anneals and pushes with PET-MAD proposed nothing that r²SCAN put 0.01 eV lower. r²SCAN then relaxed its atoms and its period. A real interface has many local structures, and this is only one.", "method": "XPS binding energies by ΔSCF in VASP 6.6.1, with plane waves to 420 eV and PAW potentials, in the screened hybrid HSE06, the meta-GGA r²SCAN and the GGA PBEsol, each self-consistent. A binding energy is the total energy with one core electron taken from one atom, less the ground state's, with the atoms held. The valence electrons relax about the hole. The hole is spherical and has no spin, and the other core electrons are frozen, so there are no multiplets, spin–orbit splittings, satellites or widths. The structures were relaxed beforehand in our DFT code's HSE06. The runs have the one k-point (¼, ¼, ¼). The electron leaves the cell, and the hole's periodic images are removed by this study's own solution of Komsa and Pasquarello's model, with the layers' calculated optical permittivities. That leaves a lone hole at its nearest interface, with the thick layer on each side going on for ever, and with any layer of under 8.5 Å between them as it is. No layer has free carriers. The defect has the lowest form that a search found near its site, from starts that were built by rule or proposed by learned potentials. It's named as it was built, and its bonds show what it became. Only a few of the added and near atoms have a hole. Most near ones were picked for a bond to an added atom or for the largest change of their potential in our DFT code, so they aren't typical. Each charge has the spin that a search for lower electronic states found in our DFT code, and keeps it with the hole. Of the charges that stayed at the defect, those given are up to three that HSE06 has lowest as the Fermi level crosses the gap of Si, with the one at its top, and the neutral one of a bare O vacancy. None under −4 was tried, and those over +4 only for some impurities and added protons. The defect's own images are removed by that model too, with static permittivities, and its cell is lined up with the clean stack at the far atoms. The PAW files are H, N, O and Si_GW. VASP's warning from BRMIX comes once, as a charged cell's run starts from neutral atoms' densities, and is harmless there. Where mixing didn't settle, a run went on by direct minimisation, and any error from FEXCP is that first try's.", "known_errors": "Against measurements, this study's HSE06 values (r²SCAN's at metals) were off on average by 0.32 eV (28.4%) in 55 shifts of atoms at interfaces or defects (with the right sign in 50 of the 51 of 0.3 eV or more), 0.33 eV (12.1%) in 16 shifts between layers (with the right sign in 16 of the 16 of 0.3 eV or more) and 0.42 eV (42% of a typical shift of 1 eV) in 38 lines counted from another element's or from a metal's Fermi level. Our marks are 25% with nine right signs in ten for each of the first two groups, and 0.5 eV for the third. By those, the first misses. Without GeO₂'s values, whose miss led us to change Ge's PAW file, the first group was 0.29 eV (26.6%) off, and the first misses. 49 more measured values have no calculated one. A measured peak's assignment to a bonding is itself often inferred, and some were measured on another shell, as Ga's and Ge's 3d. Of the shifts in the first two groups, Si's 36 were 0.20 eV (10.8%) off; O's 12 were 0.50 eV (32.1%) off. As a test of the frozen core, HSE06's shifts between gas molecules were set against all-electron ΔSCF in PySCF: Si 2p was, on average over 5 shifts, 0.26 eV (12%) too large; O 1s was, on average over 15 shifts, 0.02 eV (1%) off. In r²SCAN, a cell of twice the area moved six shifts in three clean stacks by up to 0.04 eV (4% of a shift of 1 eV), and a 4 × 4 mesh of k-points by up to 0.01. A shift between two layers includes this model's interface dipole. Its error can only be judged from the band offsets, which have the functional's own error too. Over this study's defects the size checks average 0.02, 0.03 and 0.07 eV at charges 0, ±1 and ±2 (about 9, 3 and 6% of the initial-state changes), though far-reaching forms have none. At ±3 and ±4, where few have one, the correction for the defect's images averages 0.4 eV (25%). No higher charge has one, so those are the least sure. ", "notes": ["With the defect in charge +1, a neighbouring O has moved into the vacant site; O230 lies 2.9 Å from its own site in the clean stack; O230 has moved onto the site of N137.", "With the defect in charge 0, a neighbouring O has moved into the vacant site; O230 lies 3.0 Å from its own site in the clean stack; O230 has moved onto the site of N137.", "An unpaired electron splits the lines of the atoms that it lies on, and the values are of the mean.", "No value is given where it wasn't run, as r²SCAN's hole had drawn electrons into an empty level. That is so in HSE06 for Si5 in charge +1 and Si5 in charge 0.", "No value is given where the hole pulls an empty level under the filled ones, and draws electrons into it, which sudden photoemission need not do. That is so in r²SCAN and PBEsol for Si5 in charge +1 and Si5 in charge 0."], "conventions": "A shift is positive where the binding energy is higher, and counts from a layer's mean line in the clean stack: Si 2p from that of the Si and O 1s from that of the amorphous Si₄O₅N₂. A mean line is that of the layer's regular inner atoms, with their mean initial state and the mean screening of up to three of them. A shift's initial-state part is that of the core's Kohn–Sham level in the ground state, and its final-state part is the rest, which comes from how the hole is screened. Each binding energy is calculated as a difference from the same line in a gas, and put on an absolute scale by the measured Si 2p at 107.3 eV in SiH₄ (as given in Ozaki, arXiv:1607.05544, 2016) and O 1s at 539.9 eV in H₂O (as given in Huang, J. Chem. Theory Comput., 20, 7990, 2024). A shift uses no measured value. The valence edge of Si is its bulk's, at the layer's middle in the clean stack, in each functional's own bands, and a crystal's includes spin–orbit coupling. Its distance from this cell's last filled level is our DFT code's, with r²SCAN's for PBEsol. A measurement from the Fermi level is higher by that level's height over the edge. An IAO charge is an atom's charge in our DFT code's intrinsic atomic orbitals, in HSE06, without the hole. Atoms keep their numbers in the clean stack. A depth counts from the plane that divides two layers, which an interface's own atoms can lie on either side of. Both interfaces are Si(001) under Si₄O₅N₂. Added atoms follow the last. A change is an atom's binding energy with the defect, less its own in the clean stack. Places in Å count from the defect's centre, with z across the layers. A size check is what a cell of twice the area, relaxed again, would add to a line's initial-state part, going by the potential at that atom in our DFT code's HSE06. The values don't include it.", "mean_lines_of_the_clean_stack": [{"line": "Si 2p", "layer": "Si", "inner_atoms": 81, "of_which_a_hole_counts_in_the_mean": 1, "shift_eV": "the zero", "Si 2p binding energy from the valence edge of Si, eV": {"HSE06": 99.16, "r²SCAN": 99.3, "PBEsol": 99.62}, "standard_deviation_of_their_initial_state_shifts_in_PBEsol_eV": 0.12, "slope_of_the_layer's_initial_state_shifts_along_z_in_PBEsol_eV_per_nm": 0.03, "part of the line that is screening by the other layers, in the continuum model, eV": 0.02}, {"line": "Si 2p", "layer": "amorphous Si₄O₅N₂", "inner_atoms": 14, "of_which_a_hole_counts_in_the_mean": 3, "shift_eV": {"HSE06": 3.64, "r²SCAN": 3.76, "PBEsol": 3.39}, "Si 2p binding energy from the valence edge of Si, eV": {"HSE06": 102.8, "r²SCAN": 103.06, "PBEsol": 103.01}, "standard_deviation_of_their_initial_state_shifts_in_PBEsol_eV": 0.24, "slope_of_the_layer's_initial_state_shifts_along_z_in_PBEsol_eV_per_nm": -0.26, "part of the line that is screening by the other layers, in the continuum model, eV": -0.2}, {"line": "O 1s", "layer": "amorphous Si₄O₅N₂", "inner_atoms": 17, "of_which_a_hole_counts_in_the_mean": 3, "shift_eV": "the zero", "O 1s binding energy from the valence edge of Si, eV": {"HSE06": 532.01, "r²SCAN": 532.35, "PBEsol": 532.5}, "standard_deviation_of_their_initial_state_shifts_in_PBEsol_eV": 0.14, "slope_of_the_layer's_initial_state_shifts_along_z_in_PBEsol_eV_per_nm": -0.26, "part of the line that is screening by the other layers, in the continuum model, eV": -0.19}], "the_same_atoms_in_the_clean_stack": [{"atom": "Si5", "place": "0.6 Å into the Si from interface 2", "bonds_angstrom": {"O230": 1.667, "N137": 1.761, "Si12": 2.374, "Si15": 2.378}, "iao_charge": 0.91, "Si 2p shift, eV": {"HSE06": 1.67, "r²SCAN": 1.69, "PBEsol": 1.48}, "parts_of_PBEsol's_shift_eV": {"initial_state": 0.99, "final_state": 0.49}}, {"atom": "O230", "place": "0.3 Å into the Si from interface 2", "bonds_angstrom": {"Si4": 1.659, "Si5": 1.667}, "bond_angles_degrees": [141], "iao_charge": -0.89, "O 1s shift, eV": {"HSE06": -1.2, "r²SCAN": -1.2, "PBEsol": -1.18}, "parts_of_PBEsol's_shift_eV": {"initial_state": 0.03, "final_state": -1.21}}, {"atom": "Si12", "place": "2.3 Å into the Si from interface 2", "bonds_angstrom": {"O120": 1.65, "Si22": 2.349, "Si24": 2.357, "Si5": 2.374}, "iao_charge": 0.45, "Si 2p shift, eV": {"HSE06": 0.54, "r²SCAN": 0.55, "PBEsol": 0.47}, "parts_of_PBEsol's_shift_eV": {"initial_state": 0.16, "final_state": 0.31}}], "with_the_defect": [{"charge": "+1", "net_spin_moment_mu_B": 0, "Fermi levels at which our DFT code's HSE06 has it lowest of the charges that stayed at the defect, in eV over the valence edge of Si where that layer comes nearest, in a gap of 1.13 eV": [0.0, 0.47], "place": "1.0 Å into the amorphous Si₄O₅N₂ from interface 2", "new_bonds_angstrom": {"Si177–O230": 1.67, "Si184–O230": 1.64}, "broken_bonds_angstrom": {"Si4–O230": 4.67, "Si5–O230": 2.77}, "atoms_with_a_hole": [{"atom": "Si5", "which": "2.5 Å from the defect's centre", "place": "1.2 Å into the Si from interface 2", "bonds_angstrom": {"Si12": 2.299, "Si15": 2.333}, "bond_angles_degrees": [94], "iao_charge": 0.11, "size_check_eV": -0.03}, {"atom": "O230", "which": "0.3 Å from the defect's centre", "place": "1.3 Å into the amorphous Si₄O₅N₂ from interface 2", "bonds_angstrom": {"Si184": 1.64, "Si177": 1.669}, "bond_angles_degrees": [119], "iao_charge": -0.9, "O 1s shift, eV": {"HSE06": 0.19, "r²SCAN": 0.08, "PBEsol": 0.03}, "parts_of_PBEsol's_shift_eV": {"initial_state": 0.64, "final_state": -0.61}, "change_eV": {"HSE06": 1.39, "r²SCAN": 1.28, "PBEsol": 1.22}, "parts_of_PBEsol's_change_eV": {"initial_state": 0.6, "final_state": 0.62}, "size_check_eV": -0.02}, {"atom": "Si12", "which": "3.7 Å from the defect's centre", "place": "2.4 Å into the Si from interface 2", "bonds_angstrom": {"O120": 1.635, "Si5": 2.299, "Si24": 2.33, "Si22": 2.378}, "iao_charge": 0.55, "Si 2p shift, eV": {"HSE06": 1.08, "r²SCAN": 1.05, "PBEsol": 0.88}, "parts_of_PBEsol's_shift_eV": {"initial_state": 0.73, "final_state": 0.15}, "change_eV": {"HSE06": 0.54, "r²SCAN": 0.5, "PBEsol": 0.41}, "parts_of_PBEsol's_change_eV": {"initial_state": 0.57, "final_state": -0.16}, "size_check_eV": 0.0}], "near_atoms_angstrom": {"O230": [0.04, 0.02, -0.3], "Si184": [-0.58, -1.44, -0.74], "Si177": [0.88, 0.93, -1.42], "Si5": [-1.21, 0.14, 2.18], "O232": [-0.54, -2.52, 0.44], "O195": [-2.11, -1.22, -1.16], "O220": [1.37, 2.26, -0.66], "N141": [0.31, -1.96, -2.09], "O198": [-0.13, 1.31, -2.63], "N127": [2.22, -0.01, -1.94], "O234": [2.38, -2.15, -0.37], "Si158": [2.0, -1.73, -1.9], "Si12": [-0.03, -1.41, 3.4], "Si15": [-0.23, 1.96, 3.25], "Si156": [0.98, 3.7, 0.02], "O216": [-2.0, 2.93, -1.76], "Si183": [-1.5, 2.07, -3.04]}, "PBEsol's initial-state changes of the near atoms' lines, with no hole, eV": {"O230 1s": 0.6, "Si184 2p": 0.54, "Si177 2p": 0.4, "Si5 2p": 0.04, "O232 1s": 0.42, "O195 1s": 0.5, "O220 1s": 0.33, "N141 1s": 0.28, "O198 1s": 0.37, "N127 1s": 0.34, "O234 1s": 0.26, "Si158 2p": 0.27, "Si12 2p": 0.57, "Si15 2p": 0.42, "Si156 2p": 0.31, "O216 1s": 0.3, "Si183 2p": 0.27}}, {"charge": "0", "net_spin_moment_mu_B": 1, "hirshfeld_spins_in_dft's_HSE06": {"Si5": 0.48}, "Fermi levels at which our DFT code's HSE06 has it lowest of the charges that stayed at the defect, in eV over the valence edge of Si where that layer comes nearest, in a gap of 1.13 eV": [0.48, 1.13], "place": "1.0 Å into the amorphous Si₄O₅N₂ from interface 2", "new_bonds_angstrom": {"Si4–Si5": 2.54, "Si177–O230": 1.64, "Si184–O230": 1.62}, "broken_bonds_angstrom": {"Si4–O230": 4.75, "Si5–O230": 2.82}, "atoms_with_a_hole": [{"atom": "Si5", "which": "2.4 Å from the defect's centre", "place": "1.1 Å into the Si from interface 2", "bonds_angstrom": {"Si15": 2.339, "Si12": 2.341, "Si4": 2.537}, "bond_angles_degrees": [91, 110, 115], "iao_charge": -0.1, "size_check_eV": -0.04}, {"atom": "O230", "which": "0.4 Å from the defect's centre", "place": "1.4 Å into the amorphous Si₄O₅N₂ from interface 2", "bonds_angstrom": {"Si184": 1.625, "Si177": 1.642}, "bond_angles_degrees": [123], "iao_charge": -0.91, "O 1s shift, eV": {"HSE06": -0.32, "r²SCAN": -0.35, "PBEsol": -0.33}, "parts_of_PBEsol's_shift_eV": {"initial_state": 0.12, "final_state": -0.45}, "change_eV": {"HSE06": 0.88, "r²SCAN": 0.85, "PBEsol": 0.85}, "parts_of_PBEsol's_change_eV": {"initial_state": 0.09, "final_state": 0.76}, "size_check_eV": -0.03}, {"atom": "Si12", "which": "3.7 Å from the defect's centre", "place": "2.5 Å into the Si from interface 2", "bonds_angstrom": {"O120": 1.651, "Si22": 2.317, "Si5": 2.341, "Si24": 2.361}, "iao_charge": 0.52, "Si 2p shift, eV": {"HSE06": 0.44, "r²SCAN": 0.47, "PBEsol": 0.38}, "parts_of_PBEsol's_shift_eV": {"initial_state": 0.19, "final_state": 0.19}, "change_eV": {"HSE06": -0.1, "r²SCAN": -0.08, "PBEsol": -0.08}, "parts_of_PBEsol's_change_eV": {"initial_state": 0.03, "final_state": -0.11}, "size_check_eV": -0.03}], "near_atoms_angstrom": {"O230": [0.12, 0.02, -0.4], "Si184": [-0.54, -1.42, -0.78], "Si177": [0.94, 0.95, -1.48], "Si5": [-1.26, 0.2, 2.05], "O232": [-0.54, -2.52, 0.38], "O195": [-2.07, -1.19, -1.22], "O220": [1.41, 2.28, -0.7], "N141": [0.35, -1.96, -2.13], "O198": [-0.06, 1.35, -2.69], "N127": [2.29, 0.0, -1.98], "O234": [2.4, -2.14, -0.39], "Si158": [2.03, -1.72, -1.92], "Si12": [-0.19, -1.35, 3.43], "Si15": [-0.28, 1.97, 3.22], "Si156": [1.0, 3.7, 0.02], "Si3": [-1.0, -3.42, 1.64], "O216": [-1.97, 2.93, -1.77]}, "PBEsol's initial-state changes of the near atoms' lines, with no hole, eV": {"O230 1s": 0.09, "Si184 2p": 0.24, "Si177 2p": 0.07, "Si5 2p": -1.06, "O232 1s": 0.11, "O195 1s": 0.24, "O220 1s": 0.07, "N141 1s": -0.03, "O198 1s": 0.14, "N127 1s": 0.1, "O234 1s": 0.08, "Si158 2p": 0.06, "Si12 2p": 0.03, "Si15 2p": 0.0, "Si156 2p": 0.09, "Si3 2p": 0.14, "O216 1s": 0.12}}], "agreement_of_the_functionals_on_the_changes": {"margin": 0.1, "all methods": {"on_each_atom's_sign": {"agree": 3, "disagree": 0, "too_close_to_tell": 1}, "on_each_pair's_order": {"agree": 6, "disagree": 0}}, "r²SCAN against HSE06": {"on_each_atom's_sign": {"agree": 3, "disagree": 0, "too_close_to_tell": 1}, "on_each_pair's_order": {"agree": 6, "disagree": 0}, "mean_difference": -0.04, "mean_absolute_difference_as_percent_of_the_mean_size": 6.9, "mean_absolute_difference_in_changes_between_atoms_as_percent_of_their_mean_size": 8.3}, "PBEsol against HSE06": {"on_each_atom's_sign": {"agree": 3, "disagree": 0, "too_close_to_tell": 1}, "on_each_pair's_order": {"agree": 6, "disagree": 0}, "mean_difference": -0.0775, "mean_absolute_difference_as_percent_of_the_mean_size": 12.0, "mean_absolute_difference_in_changes_between_atoms_as_percent_of_their_mean_size": 13.9}}, "median minutes for one hole on 32 CPUs, with each functional starting from the last one's orbitals": {"PBEsol": 2.9, "r²SCAN": 4.1, "HSE06": 15.8}, "run_times": ["single points of the ground state in VASP, in PBEsol, then r²SCAN, then HSE06, 3 runs (235 to 236 atoms): 1,782 to 2,857 s each on 32 vCPUs (AMD EPYC, Intel Xeon).", "single points with a core hole in VASP, in PBEsol, then r²SCAN, then HSE06, 14 runs (235 to 236 atoms): 923 to 3,496 s each on 32 vCPUs (AMD EPYC, Intel Xeon).", "single points with a core hole in VASP, in PBEsol, then r²SCAN, 2 runs (235 atoms): 409 to 924 s each on 32 vCPUs (Intel Xeon)."]}